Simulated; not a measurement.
{"formula": "FeNi3", "space_group": "I4/mmm", "property": "magnetocrystalline anisotropy and orbital moments", "method": {"name": "r²SCAN with spin–orbit coupling, in the projected form, by second variation, summed by tetrahedra", "program": "dft", "known_error": "On 20 ferromagnetic metals in our tests, given their measured structures and orders, it had the measured easy direction for 16 and the anisotropy constant within a factor of two for 10, but another order can reverse its sign. r²SCAN has no unique form for spins that can tilt. On 60 random magnets with small cells, in the DFT code but with smearing, older PAW data and coarser k-meshes, the spin–orbit part in its multicollinear form, which we trust less, differed from the projected form's by a median of 21%, and had the other sign for 6. In the projected form, second variation came within 10% of self-consistent runs for 56 of the 58 of those that had both."}, "notes": ["The anisotropy is for 0 K, and includes the dipolar energy. We haven't tested the orbital moments against measurements.", "An element's sites are numbered as they come in the structure.", "The remaining notes are on the crystal's structure and ground state.", "r²SCAN puts the magnetic metals Cr, Fe and Co too low in energy beside many of their compounds, so one that has been made can seem unstable, most of all where that element is among its competing phases.", "r²SCAN can give a metal moments that are too large, or that the real one lacks, and can choose the wrong order."], "structure": {"cell": {"a": 3.514, "c": 7.02}, "sites": [["Fe", "2a", 0, 0, 0], ["Ni", "2b", 0, 0, 0.5], ["Ni", "4d", 0, 0.5, 0.25]], "relaxed_in": "r²SCAN", "starting_structure": "a calculated one from the Materials Project"}, "values": {"anisotropy_constant_MJ_per_m3": -0.48, "anisotropy_energy_meV_per_magnetic_atom": -0.032, "easy_plane_at_right_angles_to": "c", "direction_is_clear_of_the_k_point_error": true, "field_that_turns_it_out_of_the_plane_T": 0.87, "spin_magnetisation_T": 1.38, "orbital_moments_μB": {"spins along c": {"Fe": 0.053, "Ni1": 0.053, "Ni2": 0.046}, "spins along a": {"Fe": 0.056, "Ni1": 0.056, "Ni2": 0.042}}}, "measured": ["Measured on Ni3Fe (Pm-3m): magnetic anisotropy constant -0.0025 MJ/m³ (slowly cooled, ordered).", "Measured on Ni3Fe (Pm-3m): magnetic anisotropy constant -0.0025 MJ/m³ (K1, atomically ordered).", "Measured on FeNi3 (Cu3Au (L1_2) type, ordered, Pm-3m): saturation magnetisation 1.265 T (298 K).", "Measured on Ni3Fe (fcc): saturation magnetisation 1.265 T (300 K)."], "ground_state": {"method": "r²SCAN", "program": "dft", "energy_above_hull_meV_per_atom": 32, "magnetic_order": "ferromagnetic"}, "notes_on_the_results": {"notes": ["Spin–orbit coupling is added to the collinear state by second variation. In r²SCAN the spin moments within atomic spheres are Fe 3.12, Ni1 0.80, Ni2 0.77 μB. The magnetic atoms are taken to be those of Fe, Ni1 and Ni2.", "The spins lie in the plane at right angles to c. Along c they cost 0.0324 meV per magnetic atom more, so K = −0.48 MJ/m³, to within about 0.03 from the k-points and how they are summed.", "In meV per magnetic atom, the energy along a less that along c is made of −0.0270 from spin–orbit coupling in second variation with smearing, −0.0036 from removing the smearing and −0.0018 from the dipolar fields between the atoms (without a sample's shape). Half the change in each element's spin–orbit energy is Fe −0.0227, Ni −0.0045. That splits what two elements cause together equally between them, and would add up to the first part if second order were exact.", "Orbital moments are means over a site's atoms, projected on orthogonalised (Löwdin) atomic orbitals, in second variation, and positive where parallel to the atom's spin.", "As a magnet it has no easy axis, and so no magnetic hardness.", "The dipolar part is summed over the spin density of the run without spin–orbit coupling. It leaves out each atom's field on itself, taking an atom to be all the points that lie nearest to it.", "In its projected form, r²SCAN sees the spin density only along the direction that is being tested, so a tilt of the spins away from that direction has no exchange field.", "The finest k-mesh has 6,912 points. The directions' energies are summed on it by tetrahedra, which have no smearing but converge more slowly with the k-mesh. The density, the spin and orbital moments and the elements' shares have a Gaussian smearing of 0.1 eV. The PAW data and the cutoff, of 561 eV, are the defaults of the DFT code.", "The remaining notes are on the crystal's structure and ground state.", "The crystal lies 32 meV per atom above another structure of this formula, a measured one (COD 9013941) in space group Pm-3m."]}, "run_times": {"this_property": ["r²SCAN single point (4 atoms, 864 k-points, spin-polarised): 7 s on 4 vCPUs (Intel Xeon).", "NumPy and SciPy, dipolar sum over the spin density: 1 s on 4 vCPUs (Intel Xeon).", "r²SCAN single point with force-theorem magnetic anisotropy, continued from the converged state (4 atoms, 864 k-points, 6,912-point k-mesh for the non-self-consistent bands, spin-polarised): 49 s on 4 vCPUs (Intel Xeon).", "Together these used 3.8 vCPU-minutes."]}}